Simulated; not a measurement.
{"formula": "TiTaSbO6", "space_group": "P-1", "property": "large polarons", "method": {"name": "r²SCAN, by Fröhlich's model and Feynman's solution of it, from the band masses, the Born charges and the vibrations at Γ", "program": "dft", "known_error": "In our tests on six simple semiconductors and halides, the electrons' coupling lay within 20% of the value that follows from measurements in five (listed by Devreese, arXiv:cond-mat/0004497) and was half of it in CuCl (whose measured phonon we took from memory), and holes, edges of d or f bands and compounds of Pb, Bi or Po weren't tested."}, "notes": ["Spin–orbit coupling is left out. Where an edge is made of the levels of Ta or Sb, other than s levels, it can change that carrier's mass severalfold, and the other values change with the mass.", "Masses are in electron masses, at the polar phonons' energy from each band edge, and α is the Fröhlich coupling. The model leaves out short-range forces, which can trap a carrier whatever its α.", "Here k is in the reciprocal vectors of the cell that is given.", "The remaining notes are on the crystal's structure and ground state.", "The gap in r²SCAN is typically 20 to 30% too narrow, by our tests."], "structure": {"cell": {"a": 4.837, "b": 5.507, "c": 8.65, "alpha": 91.55, "beta": 106.26, "gamma": 90.38}, "sites": [["Ti", "2i", 0.0643, 0.3274, 0.1528], ["Ta", "2i", 0.4138, 0.1752, 0.8482], ["Sb", "2i", 0.2981, 0.7424, 0.4991], ["O", "2i", 0.0945, 0.9244, 0.7772], ["O", "2i", 0.1741, 0.4311, 0.7743], ["O", "2i", 0.2214, 0.6527, 0.0606], ["O", "2i", 0.3424, 0.1514, 0.063], ["O", "2i", 0.3502, 0.4161, 0.3625], ["O", "2i", 0.4863, 0.0865, 0.6365]], "relaxed_in": "r²SCAN", "starting_structure": "a calculated one from the Materials Project"}, "values": {"electron_frohlich_coupling": 4.59, "electron_polaron_binding_meV": 383, "electron_polaron_mass_m_e": null, "hole_frohlich_coupling": 2.78, "hole_polaron_binding_meV": 229, "hole_polaron_mass_m_e": 3.3, "mean_longitudinal_polar_phonon_meV": 78}, "ground_state": {"method": "r²SCAN", "program": "dft", "energy_above_hull_meV_per_atom": 8, "magnetic_order": "none"}, "notes_on_the_results": {"notes": ["ε∞ is 5.65 and ε₀ is 41.7, and 1/ε∞ − 1/ε₀, as a mean over directions, is 0.151. The longitudinal polar modes that screen most lie between 47 and 108 meV.", "Electrons, at a point near k = (0.29, 0.29, −0.24): the conductivity mass is 4.8, and α uses ⟨√m⟩² = 5.1. Summed over the polar modes, α is 4.59, and with a mean phonon of 78 meV the length √(ħ/2mω) is 3.1 Å. The polaron is bound by 383 meV, and its mass is 21. With the band's anisotropy, the coupling adds to the polaron's mass, to first order, as α = 5.90 would in a round band. By direction and band, the masses run from about 1.9 to 17 or more, so one mass stands for them only roughly. The polaron's mass counts as no value, since at so strong a coupling it rises steeply with any error in α, and the carrier may trap itself. Many carriers would lie further from the edge than the band was followed, so the conductivity mass and the polaron's mass are rough.", "Holes, at the zone-boundary point k = (0, 0, 0.5): the conductivity mass is 1.4, and α uses ⟨√m⟩² = 1.9. Summed over the polar modes, α is 2.78, and with a mean phonon of 79 meV the length √(ħ/2mω) is 5.0 Å. The polaron is bound by 229 meV, and its mass is 3.3. With the band's anisotropy, the coupling adds to the polaron's mass, to first order, as α = 4.25 would in a round band. By direction and band, the masses run from about 0.45 to 7.3 or more, so one mass stands for them only roughly. So heavy a carrier, with so short a length, may really be a small polaron, which this model doesn't describe. The band is no ellipsoid, and by a rough estimate its warping could change the polaron's mass by a tenth to a fifth.", "Each band within 0.12 eV of an edge is calculated out to 0.4 Å⁻¹ from it, and interpolated smoothly between the calculated directions. The conductivity mass is from the carriers' mean squared speed in those bands, by Boltzmann's weights. Their kT is set to two fifths of the phonons' energy, so that a parabolic band's current would be carried at that energy.", "For the coupling and the range of masses, a band is taken as a parabola in each direction, which understates α and the polaron's mass where it flattens further out. Where it doesn't reach the phonons' energy, the parabola is fitted where it comes nearest to that, and is rough. In the coupling, a split-off band counts by its Boltzmann factor at 300 K, or is left out if it's over 0.04 eV away and flat in some direction. A polaron's mass is the conductivity mass times the factor that Feynman's whole solution gives for the ellipsoid that best fits its band."]}, "run_times": {"this_property": ["r²SCAN DFPT Γ-point phonons, permittivity and Born charges with their ground state (18 atoms, 72 k-points, further k-points of its own for the field's response): 82 s on 16 vCPUs (Intel Xeon).", "r²SCAN single point with band energies, 2 runs (18 atoms, 48 k-points): 24 s (bands at 393 k-points) and 32 s (bands at 189 k-points) on 16 vCPUs (Intel Xeon).", "r²SCAN single point with band energies (18 atoms, 48 k-points, bands at 1 k-point): 16 s on 4 vCPUs (Intel Xeon).", "Together these used 38 vCPU-minutes."]}}